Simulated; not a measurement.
{"formula": "K3LiPa3Se8", "space_group": "R-3m", "property": "relaxed structure and formation energy", "method": {"name": "r²SCAN+rVV10", "program": "dft", "known_error": "On compounds of Pa to Cm in our tests, with or without rVV10, it missed over 50 measured formation enthalpies by 0.07 to 0.08 eV per atom and 147 volumes by 2.2% on average. Its competing phases and elements may have used any of our builds. Put on one zero, their energies agreed within 0.13 meV per atom in nine of ten, but about one magnetic run in fifty ended in another state."}, "notes": ["A learned potential took the relaxation's first steps, and DFT finished it. No distortion of lower symmetry was looked for, except any that an order of spins or orbitals brings, so the crystal may be unstable against one.", "The values with spin–orbit coupling rest on a further run, with no atom moved and the spins started along c. All the others leave it out. With Pa to Cm we haven't tested the coupling's effect on the formation energy against measurement, and it can differ much between functionals and between programs.", "The hull is built from a list of measured and predicted phases of these elements, in the same method. Most of those were relaxed by a learned potential and then loosely by DFT, which in a few left the potential's cell as it was.", "In our tests the cohesive energies of Th to Cm missed by up to 1 eV per atom.", "A label such as Se1 counts that element's sites, in the structure's order.", "The formation energy is relative to bcc K, bcc Li, tetragonal Pa and trigonal Se.", "Our list of phases has no other structure of this formula, so none was compared.", "Few compounds of Pa have been made, so a missing competing phase is likelier than usual.", "A partly filled 5f shell has several states in r²SCAN, and a calculation can end in one that is up to 0.1 eV per atom above the lowest, with another gap and another ranking of the magnetic orders.", "The moments on protactinium are the spins alone, without the orbital moment, which opposes the spin and is usually as large or larger. The real moments on protactinium, and their order, may be quite different, or they may vanish.", "Protactinium has no stable isotope, so this crystal is radioactive.", "With spin–orbit coupling a gap in r²SCAN+rVV10 is usually too narrow, so it needn't be nearer the real one than the gap without.", "r²SCAN+rVV10 can choose the wrong magnetic order, or give one to a crystal that really has none."], "caution": "Some of these results are doubtful; see the notes after them.", "structure": {"cell": {"a": 8.405, "c": 22.699}, "sites": [["K", "9d", 0.5, 0, 0.5], ["Li", "3a", 0, 0, 0], ["Pa", "9e", 0.5, 0, 0], ["Se", "6c", 0, 0, 0.2615], ["Se", "18h", 0.1621, 0.8379, 0.5992]], "relaxed_in": "r²SCAN+rVV10", "before_relaxation": {"source": "a calculated one from the Alexandria database", "space_group": "R-3m", "cell": {"a": 8.366, "c": 23.339}, "sites": [["K", "9d", 0.5, 0, 0.5], ["Li", "3a", 0, 0, 0], ["Pa", "9e", 0.5, 0, 0], ["Se", "6c", 0, 0, 0.2634], ["Se", "18h", 0.1623, 0.8377, 0.6005]]}}, "values": {"formation_energy_eV_per_atom": -1.577, "energy_above_hull_meV_per_atom": 59, "cohesive_energy_eV_per_atom": 4.68, "band_gap_eV": 0.6, "gap_is_direct": false, "least_direct_gap_eV": 0.63, "density_g_per_cm3": 5.2, "volume_Å3_per_atom": 30.86, "magnetic_order": "ferromagnetic", "kind_of_order_is_decided_in_this_method": false, "net_moment_μB_per_formula_unit": 3.0, "formation_energy_with_spin_orbit_eV_per_atom": -1.576, "band_gap_with_spin_orbit_eV": 0.41, "dimensions_of_bonding": 3, "is_polar": false, "nearest_neighbours_Å": {"Pa–Se": 2.84, "Li–Se": 2.93, "K–Se": 3.24}, "neighbours": {"K": "6 Se (2 at 3.24 and 4 at 3.33 Å) [KSe₆ octahedron, angles 79 to 101°]", "Li": "6 Se at 2.93 Å [LiSe₆ octahedron, angles 85 to 95°]", "Pa": "6 Se (4 at 2.84 and 2 at 2.92 Å) [PaSe₆ octahedron, angles 86 to 94°]", "Se1": "3 Pa at 2.92 Å and 3 K at 3.24 Å", "Se2": "2 Pa at 2.84 Å, 1 Li at 2.93 Å and 2 K at 3.33 Å"}, "lowest_mixture_of_other_formulas": [{"formula": "KLiPa2Se5", "space_group": "I4/mcm", "share_of_atoms": 0.6, "formation_energy_eV_per_atom": -1.619, "structure_is_from": "Alexandria"}, {"formula": "K2PaSe3", "space_group": "C2/m", "share_of_atoms": 0.4, "formation_energy_eV_per_atom": -1.662, "structure_is_from": "Alexandria"}], "energy_above_that_mixture_meV_per_atom": 59}, "notes_on_the_results": {"notes": ["Through its 6 Se, Li shares edges with 6 Pa. Through its 6 Se, Pa shares edges with 2 Li and 4 Pa. That count leaves out K.", "The magnetic order is undecided, since the lowest states are too close to rank with confidence.", "The band gap is indirect, from the zone-boundary point k = (0, 0, 1.5) to the zone-boundary point k = (0.5, 0, 0.5). Both edges of the gap belong to the majority spin. The least direct gap within one spin lies at a point near k = (0, 0.31, 0.28). r²SCAN puts the filled 5f levels of protactinium too high and the empty ones too low, so the real gap may be much wider than r²SCAN's. Here k is in the reciprocal axes of the conventional cell.", "Spin–orbit coupling changes the gap by at most a third, and on average narrows the direct gaps by under a third of the least one, so the bands are taken not to be inverted by it.", "A run with spin–orbit coupling can settle in several states, so it was started both afresh and from the saved density of a run without the coupling. The start from the density gives the values with the coupling, since it ended 23 meV per Pa atom below the fresh start, which had a gap of 0.16 eV. These starts can't rule out a still lower state. Each run that read the density was on the DFT code, and its time includes a repeat of the run that saved it."]}, "run_times": {"relaxation_and_ground_state": ["The learned potential PET-MAD, first guess at the structure, which DFT may not use (15 atoms): 16 s on 4 vCPUs (AMD EPYC).", "r²SCAN+rVV10 single point, 4 runs (15 atoms): from 20 s (3×3×3 k-mesh, light settings) to 59 s (32 k-points, spin-polarised, light settings) on 4 vCPUs (Intel Xeon), summing to 2.9 min.", "r²SCAN+rVV10 single point, 8 runs (spin-polarised): from 26 s (30 atoms, 16 k-points, light settings) to 63 s (15 atoms, 98 k-points) on 16 vCPUs (Intel Xeon), summing to 4.8 min.", "r²SCAN+rVV10 relaxation, 2 runs (15 atoms, spin-polarised, 6 steps): 42 s (50 k-points) and 89 s (98 k-points) on 16 vCPUs (Intel Xeon).", "r²SCAN+rVV10 single point (15 atoms, 108 k-points, spin-polarised): 17 min on 16 vCPUs (Intel Xeon).", "r²SCAN+rVV10 single point with band energies, 3 runs (15 atoms, spin-polarised): from 18 s (3×3×3 k-mesh, bands at 14 k-points) to 60 s (98 k-points, bands at 52 k-points) on 16 vCPUs (Intel Xeon), summing to 2.0 min.", "r²SCAN+rVV10+SOC single point with band energies, 2 runs (15 atoms, 3×3×3 k-mesh): 32 s (bands at 14 k-points) and 52 s (with a search for the band edges over many further k-points) on 16 vCPUs (Intel Xeon).", "r²SCAN+rVV10+SOC single point with band energies, 2 runs (15 atoms, 3×3×3 k-mesh): 50 min (bands at 14 k-points) and 97 min (with a search for the band edges over many further k-points) on 4 vCPUs (Intel Xeon).", "Together these used 17 vCPU-hours."]}}